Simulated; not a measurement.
{"formula": "Cs2Ga3", "space_group": "I4/mmm", "property": "Bader charges", "method": {"name": "r²SCAN, with Bader's analysis of the density", "program": "our DFT code", "known_error": "In our tests on over 100 crystals, our DFT code's and VASP's mean charges of an element differed by 0.01 e in the median, and by about 0.3 e at most, in perchlorates, where our DFT code's match a calculation with all the electrons."}, "notes": ["Sites are numbered by element in the order of the structure's list, and are given only where an element's atoms differ by 0.05 e or more.", "A Bader charge is not an oxidation state: in a salt it's usually smaller, and in an alloy it also counts how the atoms share the space.", "Our own script averages the atoms' charges, and gives any maximum of the density on a bond between two like atoms of a non-metal or metalloid to those atoms."], "caution": "The crystal's structure or ground state is in some doubt; see the notes after the results.", "structure": {"cell": {"a": 6.216, "c": 16.609}, "sites": [["Cs", "4d", 0, 0.5, 0.25], ["Cs", "4e", 0, 0, 0.389], ["Ga", "4e", 0, 0, 0.1226], ["Ga", "8i", 0.2926, 0, 0]], "relaxed_in": "r²SCAN", "starting_structure": "a calculated one, made by putting other elements into a structure from the Materials Project or the Crystallography Open Database and relaxing it with the learned potential PET-OMat"}, "values": {"mean_charges_e": {"Cs": 0.65, "Ga": -0.43}, "charges_of_unlike_sites_e": {"Ga1": -0.6, "Ga2": -0.34}, "mean_basin_volumes_Å3": {"Cs": 37.4, "Ga": 28.5}}, "ground_state": {"method": "r²SCAN", "program": "our DFT code", "energy_above_hull_meV_per_atom": 1, "magnetic_order": "none"}, "notes_on_the_results": {"notes": ["The remaining notes are on the crystal's structure and ground state.", "In r²SCAN, a gap as narrow as this crystal's is often half the real one, or less."]}, "run_times": {"this_property": ["Our DFT code, r²SCAN single point with Bader charges (10 atoms, 256 k-points): 28 s on 4 vCPUs (Intel Xeon)."]}}